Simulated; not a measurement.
{"formula": "TlSmS2", "space_group": "R-3m", "property": "dielectric response", "method": {"name": "r²SCAN perturbation theory for the field, and r²SCAN+rVV10 finite displacements for the vibrations, at 0 K", "program": "our DFT code", "known_error": "In our tests against measurements, in r²SCAN, electronic permittivities of main-group and closed-shell compounds were typically 4% too high (65 crystals), and static ones from 20 to 40 were 16% off (20, mostly measured at room temperature), but no tested crystal had 4f in the core without being an oxide."}, "notes": ["The indices and the reflectance, at normal incidence, hold well below the gap and above the vibrations, and the polarisability is by Clausius and Mossotti's relation. A single permittivity is a mean over directions, and the single index and the reflectance follow from the mean electronic permittivity. The principal indices are listed lowest first, and the birefringence is their spread.", "Tensors have x along a and y in the plane of a and b, and a Born tensor is that of the atom at its site's listed position, with a row for each direction of the field.", "The listed frequencies are harmonic, at Γ and transverse, with each degenerate set given once. Stability away from Γ wasn't calculated.", "The values leave out spin–orbit coupling.", "The remaining notes are on the crystal's structure and ground state.", "Sm is calculated as trivalent, with its 4f electrons held in the core, so their moment and levels are left out. Its PAW file is pslibrary's, regenerated with an added f projector that was set by agreement with VASP.", "Sm's empty 4f level may really lie below the conduction band, and narrow the gap.", "The gap in r²SCAN+rVV10 is typically 20 to 30% too narrow, by our tests.", "The ground state's values with spin–orbit coupling are our DFT code's without it, plus the changes that VASP finds in r²SCAN, since our DFT code can't add it with our PAW files that hold 4f electrons in the core."], "values": {"static_permittivity": 21.9, "electronic_permittivity": 6.69, "ionic_permittivity": 15.2, "refractive_index": 2.59, "principal_refractive_indices": [2.563, 2.563, 2.636], "birefringence": 0.073, "reflectance_below_the_gap": 0.196, "electronic_polarisability_Å3_per_formula_unit": 16.8, "static_permittivity_tensor": [[19.4, 0, 0], [0, 19.4, 0], [0, 0, 26.9]], "electronic_permittivity_tensor": [[6.57, 0, 0], [0, 6.57, 0], [0, 0, 6.95]], "born_charges_e": [{"site": "Tl", "mean": 2.13, "tensor": [[1.67, 0, 0], [0, 1.67, 0], [0, 0, 3.04]]}, {"site": "Sm", "mean": 3.87, "tensor": [[4.33, 0, 0], [0, 4.33, 0], [0, 0, 2.94]]}, {"site": "S", "mean": -3.0, "tensor": [[-3.0, 0, 0], [0, -3.0, 0], [0, 0, -2.99]]}], "infrared_active_frequencies_cm-1": [46, 74, 173, 207], "permittivity_that_each_adds": [1.57, 4.93, 7.01, 1.73], "other_optical_frequencies_cm-1": [216, 268], "highest_polar_longitudinal_frequency_cm-1": 284}, "structure": {"cell": {"a": 4.081, "c": 22.326}, "sites": [["Tl", "3a", 0, 0, 0], ["Sm", "3b", 0, 0, 0.5], ["S", "6c", 0, 0, 0.2349]], "relaxed_in": "r²SCAN+rVV10", "starting_structure": "a calculated one from the Materials Project"}, "ground_state": {"method": "r²SCAN+rVV10", "program": "our DFT code", "energy_above_hull_meV_per_atom": 0, "magnetic_order_without_4f_moments": "none"}, "notes_on_the_results": {"notes": ["Of the 15.2 that the ions add to the mean permittivity, 7.01 comes from the vibration at 173 cm⁻¹ (kinetic energy 74% S and 25% Sm), 4.93 from that at 74 cm⁻¹ (50% Tl, 27% S and 23% Sm) and 1.73 from that at 207 cm⁻¹ (58% S and 41% Sm). The lowest vibration that adds 0.1 or more is at 46 cm⁻¹ (51% Tl, 39% Sm and 10% S), and adds 1.57. The polar vibrations' mean frequency, weighted by what each adds and taken over inverse squares, is 89 cm⁻¹.", "The lowest optical vibration's kinetic energy is 51% Tl, 39% Sm and 10% S, and the highest one's 100% S.", "The structure's symmetry forbids piezoelectricity."]}, "run_times": {"this_property": ["Our DFT code, r²SCAN+rVV10 finite-difference Γ-point phonons with their ground state (4 atoms, 196 k-points): 43 s on 16 vCPUs (AMD EPYC).", "Our DFT code, r²SCAN DFPT permittivity and Born charges with their ground state (4 atoms, 196 k-points, 256-point k-mesh for the field's response in a reduced basis, 1,920-point k-mesh for the sum of the electric susceptibility): 3.8 min on 4 vCPUs (Intel Xeon 6975P-C).", "Together these used 26 vCPU-minutes."]}}